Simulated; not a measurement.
{"formula": "MgPd5Sb", "space_group": "P4/mmm", "property": "orbital make-up of the electronic states", "method": {"name": "r²SCAN, with Löwdin's projections of the states", "program": "our DFT code", "known_error": "In our tests on 61 crystals, our DFT code and VASP agreed within 0.05 eV on a centre and 1 point on a share nine times in ten, but another choice of orbitals often changes a share by 10 to 60% of itself, and typically moves a centre by 0.1 eV, or by 0.3 for an early metal's d and 0.7 for a metal's p."}, "notes": ["Our DFT code projects the states on free atoms' orbitals, made orthogonal by Löwdin's method, and our own script averages over energy, so counts and shares are approximate.", "A shell's centre is the mean energy of the middle 80% of its filled states, over all its element's atoms, and its marks are the means around their 10% and 90% points. Its count includes its share of the bonds, so a formally empty shell has one too.", "Energies are from the Fermi level, and states are counted down to −12 eV, or −17 for Sb 5s and Sb 5p. A shell may have gaps between its marks, so its centre is a mean and needn't be a level. Weight in a distant band can pull a mark far out, and the centre too.", "Densities of states are of both spins, and are converged to about 5%, except beside narrow peaks and in dips. Those at the Fermi level are averaged over about 0.1 eV, so beside a steep edge they take in its tail.", "The rest of the states lies in shells that aren't named, such as most elements' outer s, or in no orbital, as between the atoms. Most metals' empty p shells aren't projected on, so their neighbours' counts and shares take in part of that weight.", "These states are calculated without spin–orbit coupling, which would split Sb 5p."], "structure": {"cell": {"a": 4.017, "c": 7.308}, "sites": [["Mg", "1a", 0, 0, 0], ["Pd", "1c", 0.5, 0.5, 0], ["Pd", "4i", 0, 0.5, 0.2659], ["Sb", "1d", 0.5, 0.5, 0.5]], "relaxed_in": "r²SCAN", "starting_structure": "a calculated one, made by putting other elements into a structure from the Materials Project or the Crystallography Open Database and relaxing it with the learned potential PET-OMat"}, "values": {"filled_shells": {"Pd 4d": {"electrons_per_atom": 9.4, "centre_eV": -2.63, "lower_mark_eV": -4.4, "upper_mark_eV": -1.0}, "Sb 5s": {"electrons_per_atom": 1.5, "centre_eV": -10.13, "lower_mark_eV": -11.0, "upper_mark_eV": -3.5}, "Sb 5p": {"electrons_per_atom": 3.2, "centre_eV": -4.04, "lower_mark_eV": -5.7, "upper_mark_eV": -0.7}}, "states_at_the_fermi_level_per_eV_per_atom": 0.25, "mean_states_per_eV_per_atom_in_ranges_from_the_fermi_level": {"−1.5 to 0 eV": 1.04, "−0.3 to 0 eV": 0.44, "0 to 0.3 eV": 0.23, "0 to 1.5 eV": 0.25}, "shares_at_the_fermi_level_percent": {"Pd 4d": 43, "Sb 5p": 20, "Sb 5s": 3, "the rest": 34}, "states_at_the_fermi_level_per_eV_per_atom_of_its_element": {"Pd 4d": 0.15, "Sb 5s": 0.052, "Sb 5p": 0.35}}, "ground_state": {"method": "r²SCAN", "program": "our DFT code", "energy_above_hull_meV_per_atom": 0, "magnetic_order": "none"}, "notes_on_the_results": {"notes": ["Within 1.5 eV of the Fermi level the density of states, per eV and atom and averaged over about 0.1 eV, is highest (2.17) at the lower end of that range. Within 1.5 eV of the Fermi level it is lowest (0.18) at +0.55 eV."]}, "run_times": {"this_property": ["Our DFT code, r²SCAN single point with density of states (7 atoms, 405 k-points, 2,304-point k-mesh for the density of states): 44 s on 4 vCPUs (AMD EPYC)."]}}